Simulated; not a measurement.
{"material": "amorphous As₁₅Ge₁₀Se₆₉S₆", "family": "selector and phase-change alloys", "design": {"base": "Se", "second": "As", "second_percent": 15, "third": "Ge", "third_percent": 10, "fourth": "S", "fourth_percent": 6}, "nominal_atomic_percent": {"As": 15.0, "Ge": 10.0, "S": 6.0, "Se": 69.0}, "method": "One cell of this glass, which learned potentials quenched from the melt and DFT then relaxed. One cell's values scatter about the glass's. The melts were cooled under a load, which was chosen to bring six trial glasses near their measured densities. So fast a quench leaves more disorder than a real glass has, and the composition may really crystallise or unmix. VASP then calculated the cells in r²SCAN+rVV10 at one k-point, without spin. A cell counts as relaxed if no force is over 0.15 eV/Å. A learned potential proposes how the ions follow a strain or a field, and directions in which it slides are pinned. That can leave one cell's modulus a fifth too high. The moduli are Voigt's averages, an upper bound. Neighbours are counted within 0.4 Å of the sum of their covalent radii but not across four-membered rings, and their means are over the atoms. The mean bond length averages each kind of bond's median. The formation energy is from the elements' crystals and molecules, whose runs had their own cutoff and k-meshes, with no correction. The electrons' responses are plain r²SCAN's. The spectrum is of independent electrons on a finer mesh, with the empty bands raised by HSE06's shift. Tauc's line is fitted where α is 100,000 to 400,000 per cm. The index is at 1550 nm, from that spectrum alone. The index leaves out the defects' absorption, below the Tauc gap or under 0.25 eV in r²SCAN. A nearly gapless cell's index can be a fifth from the others'.", "check_against_measurements": {"summary": "Against measurements on chalcogenide films and glasses, this method's mean error, and its root-mean-square error in a change, were: density 3% low and 4% (32 cases, and 1 with no value); Young's modulus 14% low and 20% (32 cases); index 7% high and 11% (18 cases); dielectric constant κ 4% high and 24% (8 cases, and 2 with no value); Tauc gap 22% low and 29% (27 cases). Over amorphous materials of all sorts, they were 1% high and 2% for 50 bond lengths, and 1% high and 13% for 53 coordination numbers. Between like materials the Tauc gap did no better than predicting no change. There were too few cases to judge dielectric constant κ. No formation energy or thermal conductivity was compared.", "properties": {"density": {"bar": "met", "least_change_taken_as_resolved": "10%"}, "Young's modulus": {"bar": "missed, with an error in a change of 20%, against a bar of 13% and 44% for predicting no change", "least_change_taken_as_resolved": "22%"}, "refractive index": {"bar": "missed, with an error in a change of 11%, against a bar of 3.5% and 22% for predicting no change", "least_change_taken_as_resolved": "13%"}, "mean bond length": {"bar": "missed, with an error in a change of 2.7% among films, against a bar of 2% and 22% for predicting no change", "least_change_taken_as_resolved": "4%"}, "mean coordination number": {"bar": "missed, with an error in a change of 13% (15% among films), against a bar of 10% and 69% for predicting no change", "least_change_taken_as_resolved": "17%"}}, "failed": {"Tauc gap, between like materials": "an error in a change of 29%, against a bar of 9% and 24% for predicting no change"}}, "atoms_in_the_cell": {"As": 14, "Ge": 10, "S": 6, "Se": 67}, "density_g_per_cm3": 4.098, "youngs_modulus_gpa": 13.772, "mean_coordination": 2.351, "mean_bond_length_angstrom": 2.372, "formation_energy_ev_per_atom": -0.067, "static_dielectric_constant": 7.749, "refractive_index": 2.488, "tauc_gap_ev": 1.893, "bulk_modulus_gpa": 11.652, "shear_modulus_gpa": 5.285, "electronic_dielectric_constant": 6.132, "hse06_gap_between_levels_at_gamma_ev": 2.045, "failures": [], "structure_from_the_learned_potential": {"cubic_cell_side_angstrom": 14.352, "positions_angstrom": {"As": [[2.157, 4.594, 1.039], [4.188, 12.108, 4.16], [4.438, 13.49, 7.974], [5.714, 12.286, 14.084], [6.352, 10.765, 8.815], [2.768, 10.513, 1.026], [12.02, 8.05, 9.023], [10.132, 2.423, 8.998], [11.434, 5.734, 2.028], [2.476, 2.844, 9.139], [6.533, 3.368, 1.524], [7.263, 4.587, 4.965], [3.087, 7.584, 3.052], [10.157, 5.416, 10.793]], "Ge": [[0.339, 8.359, 7.2], [3.651, 9.506, 7.832], [2.545, 4.845, 11.577], [11.655, 1.948, 0.599], [13.366, 13.845, 13.042], [3.236, 6.43, 6.359], [12.815, 2.029, 3.883], [12.072, 8.504, 0.764], [12.874, 13.288, 10.095], [0.659, 1.292, 1.242]], "S": [[10.93, 2.333, 2.69], [8.715, 3.802, 10.059], [4.399, 7.666, 4.889], [9.619, 0.533, 10.159], [3.482, 7.568, 13.599], [13.691, 2.765, 0.176]], "Se": [[12.957, 11.78, 11.953], [7.646, 11.034, 3.666], [5.367, 8.149, 12.625], [11.802, 4.132, 11.973], [3.814, 4.162, 6.147], [9.037, 10.391, 7.366], [11.576, 13.968, 0.225], [7.028, 1.217, 13.156], [14.181, 9.705, 3.134], [3.218, 3.611, 13.471], [6.775, 13.104, 8.329], [3.714, 7.241, 8.518], [0.736, 4.119, 10.238], [10.518, 7.951, 2.463], [3.762, 11.17, 13.266], [14.066, 4.059, 3.815], [5.002, 0.241, 13.732], [2.431, 2.514, 2.239], [2.438, 0.923, 10.598], [4.029, 5.486, 2.272], [10.94, 8.642, 13.026], [5.977, 4.329, 6.996], [1.174, 13.919, 14.042], [0.802, 13.743, 7.006], [14.145, 1.449, 7.248], [9.574, 10.665, 9.717], [11.663, 5.639, 8.903], [13.814, 11.485, 4.589], [3.168, 12.675, 2.056], [13.347, 10.468, 1.047], [0.069, 8.192, 9.529], [9.028, 11.903, 13.013], [6.4, 6.015, 12.525], [9.321, 3.81, 5.927], [2.029, 7.13, 12.01], [14.057, 0.199, 3.097], [12.389, 8.512, 6.665], [6.401, 13.024, 4.001], [4.046, 10.786, 9.763], [4.287, 4.166, 10.105], [4.562, 9.264, 2.059], [13.385, 6.561, 0.799], [8.698, 1.867, 7.125], [9.109, 9.759, 13.985], [7.529, 7.6, 8.799], [1.762, 10.15, 6.542], [11.613, 11.426, 5.445], [6.565, 2.605, 3.8], [10.782, 13.498, 8.892], [13.295, 0.981, 11.191], [9.469, 11.944, 2.542], [0.915, 6.42, 5.972], [10.217, 3.142, 13.514], [12.08, 1.447, 6.074], [3.253, 14.292, 4.771], [6.917, 11.907, 12.021], [10.526, 13.135, 4.269], [8.805, 8.487, 10.539], [4.716, 0.901, 6.326], [8.043, 1.566, 0.891], [9.13, 8.072, 7.129], [12.302, 5.526, 4.279], [0.022, 12.174, 8.696], [7.818, 5.426, 1.763], [5.568, 10.112, 6.619], [4.635, 0.334, 10.037], [8.287, 5.998, 13.872]]}}, "structure_relaxed_by_dft": {"cubic_cell_side_angstrom": 14.328, "positions_angstrom": {"As": [[2.123, 4.58, 1.043], [4.189, 12.125, 4.107], [4.463, 13.455, 7.955], [5.656, 12.242, 14.111], [6.325, 10.734, 8.854], [2.681, 10.456, 1.028], [12.053, 8.009, 9.05], [10.093, 2.406, 9.001], [11.592, 5.732, 2.018], [2.458, 2.795, 9.155], [6.508, 3.381, 1.488], [7.291, 4.578, 4.951], [3.075, 7.62, 3.114], [10.131, 5.423, 10.759]], "Ge": [[0.375, 8.308, 7.145], [3.642, 9.486, 7.795], [2.572, 4.828, 11.582], [11.612, 1.976, 0.595], [13.313, 13.841, 13.001], [3.292, 6.379, 6.349], [12.78, 2.031, 3.866], [12.064, 8.563, 0.731], [12.84, 13.274, 10.048], [0.626, 1.294, 1.227]], "S": [[10.878, 2.348, 2.693], [8.674, 3.818, 10.026], [4.472, 7.627, 4.881], [9.606, 0.48, 10.129], [3.482, 7.535, 13.667], [13.651, 2.787, 0.152]], "Se": [[12.907, 11.768, 11.918], [7.649, 11.038, 3.458], [5.367, 8.198, 12.733], [11.769, 4.123, 11.928], [3.863, 4.097, 6.205], [8.97, 10.367, 7.425], [11.498, 13.975, 0.183], [7.016, 1.172, 13.139], [14.071, 9.749, 3.144], [3.243, 3.606, 13.488], [6.802, 13.07, 8.364], [3.704, 7.225, 8.514], [0.744, 4.13, 10.25], [10.481, 7.884, 2.364], [3.675, 11.169, 13.274], [14.087, 4.026, 3.787], [4.98, 0.242, 13.746], [2.395, 2.502, 2.257], [2.403, 0.85, 10.585], [3.954, 5.498, 2.342], [10.971, 8.567, 12.937], [6.036, 4.328, 7.008], [1.145, 13.893, 14.003], [0.803, 13.627, 6.938], [14.214, 1.407, 7.156], [9.558, 10.624, 9.698], [11.655, 5.611, 8.877], [13.794, 11.511, 4.638], [2.897, 12.613, 2.125], [13.182, 10.609, 1.11], [0.144, 8.094, 9.475], [8.981, 11.849, 13.049], [6.372, 6.066, 12.477], [9.355, 3.692, 5.844], [2.102, 7.13, 12.007], [13.981, 0.168, 3.057], [12.389, 8.495, 6.69], [6.338, 13.032, 3.589], [3.988, 10.781, 9.73], [4.312, 4.058, 10.149], [4.525, 9.317, 2.106], [13.535, 6.728, 0.881], [8.696, 1.804, 7.106], [9.078, 9.622, 13.866], [7.582, 7.54, 8.763], [1.777, 10.114, 6.463], [11.605, 11.517, 5.519], [6.437, 2.658, 3.792], [10.779, 13.48, 8.812], [13.255, 0.999, 11.143], [9.523, 12.036, 2.529], [0.974, 6.382, 5.893], [10.17, 3.162, 13.475], [12.091, 1.473, 6.088], [3.261, 14.313, 4.774], [6.871, 11.888, 12.053], [10.515, 13.205, 4.317], [8.607, 8.526, 10.604], [4.783, 0.885, 6.315], [8.036, 1.586, 0.905], [9.214, 8.017, 7.145], [12.355, 5.541, 4.296], [0.066, 12.142, 8.72], [7.786, 5.43, 1.756], [5.585, 10.104, 6.632], [4.616, 0.26, 10.069], [8.26, 5.933, 13.819]]}}, "run_times": ["melt and quench on a learned NEP in LAMMPS, and an anneal on PET-MAD-S 1.6, 6 runs (97 to 103 atoms): 954 to 1,447 s each on 4 vCPUs (AMD EPYC).", "r²SCAN+rVV10 relaxation in VASP, 6 runs (97 to 103 atoms): 759 to 1,291 s each on 16 vCPUs (AMD EPYC, Intel Xeon).", "r²SCAN response to a field in VASP, 4 runs (97 to 103 atoms): 955 to 3,091 s each on 16 vCPUs (AMD EPYC, Intel Xeon).", "r²SCAN+rVV10 force constants in VASP, 4 runs (97 to 103 atoms): 442 to 814 s each on 16 vCPUs (AMD EPYC).", "r²SCAN+rVV10 elastic constants in VASP, with no result: 1,073 s on 16 vCPUs (AMD EPYC).", "HSE06 levels in VASP, 4 runs (97 to 103 atoms): 164 to 250 s each on 16 vCPUs (AMD EPYC).", "r²SCAN optical spectrum in VASP, 4 runs (97 to 103 atoms): 515 to 893 s each on 16 vCPUs (AMD EPYC, Intel Xeon).", "r²SCAN+rVV10 elastic constants in VASP, 5 runs (97 to 103 atoms): 968 to 1,374 s each on 16 vCPUs (AMD EPYC, Intel Xeon)."]}